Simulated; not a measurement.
{"formula": "Ca2ZnSb2", "space_group": "P2_1/c", "property": "electric field gradients and quadrupole couplings", "method": {"name": "r²SCAN+rVV10", "program": "dft", "known_error": "In our tests on 74 crystals, 83 quadrupole couplings of various elements lay typically 10% from the measured ones, and within 25% four times in five, though small ones can be far off."}, "notes": ["The gradients are for atoms at rest. Vzz is the tensor's principal value of largest size. A coupling is the size of eQVzz/h, for the isotope's tabulated quadrupole moment Q (Stone, IAEA, INDC(NDS)-0833, 2021). A site's number counts its element's sites in the structure's order.", "Spin–orbit coupling is left out, which can move the gradients at and beside Sb. In our tests it moved some heavy elements' by next to nothing, and Bi's in Bi₂Se₃ by over half.", "The remaining notes are on the crystal's structure and ground state.", "Without spin–orbit coupling, a narrow gap in r²SCAN+rVV10 of a compound of Sb, Te, Hg or Tl can be too wide as well as too narrow.", "With spin–orbit coupling a gap in r²SCAN+rVV10 is usually too narrow, so it needn't be nearer the real one than the gap without."], "caution": "Some of these results are doubtful; see the notes after them.", "structure": {"cell": {"a": 9.162, "b": 7.909, "c": 7.655, "beta": 90.67}, "sites": [["Ca", "4e", 0.0961, 0.2435, 0.4994], ["Ca", "4e", 0.3543, 0.7134, 0.9909], ["Zn", "4e", 0.3786, 0.0837, 0.8314], ["Sb", "4e", 0.1311, 0.5693, 0.2554], ["Sb", "4e", 0.374, 0.0952, 0.2191]], "relaxed_in": "r²SCAN+rVV10", "starting_structure": "a calculated one from the Alexandria database"}, "values": {"sites": {"Ca1": {"Vzz_1e21_V_per_m2": -1.81, "asymmetry": 0.39, "isotope": "43Ca", "quadrupole_coupling_size_MHz": 1.78, "highest_NQR_line_MHz": 0.376}, "Ca2": {"Vzz_1e21_V_per_m2": -1.57, "asymmetry": 0.84, "isotope": "43Ca", "quadrupole_coupling_size_MHz": 1.55, "highest_NQR_line_MHz": 0.306}, "Zn": {"Vzz_1e21_V_per_m2": 4.6, "asymmetry": 0.52, "isotope": "67Zn", "quadrupole_coupling_size_MHz": 13.6, "highest_NQR_line_MHz": 3.88}, "Sb1": {"Vzz_1e21_V_per_m2": 16.9, "asymmetry": 0.15, "Vzz_axis": "towards a neighbouring Zn", "isotope": "121Sb", "quadrupole_coupling_size_MHz": 222, "highest_NQR_line_MHz": 66.2}, "Sb2": {"Vzz_1e21_V_per_m2": 12.3, "asymmetry": 0.68, "Vzz_axis": "at 26° to its shortest bond (to Zn)", "isotope": "121Sb", "quadrupole_coupling_size_MHz": 161, "highest_NQR_line_MHz": 44.9}}}, "ground_state": {"method": "r²SCAN+rVV10", "program": "dft", "energy_above_hull_meV_per_atom": 11, "magnetic_order": "none"}, "notes_on_the_results": {"notes": ["By Löwdin's projections, Sb1's p orbital along the axis of Vzz holds 1.36 electrons, and the two across it 1.49 each on average; Sb2's p orbital along the axis of Vzz holds 1.40 electrons, and the two across it 1.48 each on average. These counts move charge from anions to cations, so they compare only between sites with like neighbours, and to about 0.03 electron. In our tests an imbalance of under 0.2 electron followed the gradient poorly.", "Where the asymmetry is near 1, Vzz's sign and axis say little.", "The remaining notes are on the crystal's structure and ground state.", "The crystal lies 11 meV per atom above another structure of this formula, one built by analogy with a form of Ca₂CdSb₂, in space group Pnma."]}, "run_times": {"this_property": ["r²SCAN+rVV10 single point with electric field gradients (20 atoms, 72 k-points): 24 s on 16 vCPUs (Intel Xeon).", "r²SCAN+rVV10 single point (20 atoms, 72 k-points): 14 s on 16 vCPUs (AMD EPYC).", "Together these used 10 vCPU-minutes."]}}